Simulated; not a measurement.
{"formula": "NaLiIn2I4", "space_group": "P2/m", "property": "Bader charges", "method": {"name": "r²SCAN+rVV10, with Bader's analysis of the density", "program": "our DFT code", "known_error": "In our tests on over 100 crystals, our DFT code's and VASP's mean charges of an element differed by 0.01 e in the median, and by about 0.3 e at most, in perchlorates, where our DFT code's match a calculation with all the electrons."}, "notes": ["A Bader charge is not an oxidation state: in a salt it's usually smaller, and in an alloy it also counts how the atoms share the space.", "Our own script averages the atoms' charges, and gives any maximum of the density on a bond between two like atoms of a non-metal or metalloid to those atoms.", "The values leave out spin–orbit coupling.", "The remaining notes are on the crystal's structure and ground state.", "The gap of a halide in r²SCAN+rVV10 is typically 25 to 35% too narrow, by our tests."], "structure": {"cell": {"a": 7.85, "b": 4.521, "c": 8.351, "beta": 108.12}, "sites": [["Na", "1a", 0, 0, 0], ["Li", "1e", 0.5, 0.5, 0], ["In", "1f", 0, 0.5, 0.5], ["In", "1g", 0.5, 0, 0.5], ["I", "2m", 0.2699, 0, 0.7863], ["I", "2n", 0.2481, 0.5, 0.2179]], "relaxed_in": "r²SCAN+rVV10", "starting_structure": "a calculated one from the Alexandria database"}, "values": {"mean_charges_e": {"Na": 0.86, "Li": 0.92, "In": 0.63, "I": -0.76}, "mean_basin_volumes_Å3": {"Na": 10.0, "Li": 4.6, "In": 31.9, "I": 50.8}}, "ground_state": {"method": "r²SCAN+rVV10", "program": "our DFT code", "energy_above_hull_meV_per_atom": 54, "magnetic_order": "none"}, "run_times": {"this_property": ["Our DFT code, r²SCAN+rVV10 single point with Bader charges (8 atoms, 140 k-points): 42 s on 4 vCPUs (Intel Xeon)."]}}